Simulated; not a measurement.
{"formula": "MgNi2Ge", "space_group": "Cmcm", "property": "orbital make-up of the electronic states", "method": {"name": "r²SCAN, with Löwdin's projections of the states", "program": "our DFT code", "known_error": "In our tests on 61 crystals, our DFT code and VASP agreed within 0.05 eV on a centre and 1 point on a share nine times in ten, but another choice of orbitals often changes a share by 10 to 60% of itself, and typically moves a centre by 0.1 eV, or by 0.3 for an early metal's d and 0.7 for a metal's p."}, "notes": ["Our DFT code projects the states on free atoms' orbitals, made orthogonal by Löwdin's method, and our own script averages over energy, so counts and shares are approximate.", "A shell's centre is the mean energy of the middle 80% of its filled states, over all its element's atoms, and its marks are the means around their 10% and 90% points. Its count includes its share of the bonds, so a formally empty shell has one too.", "Energies are from the Fermi level, and states are counted down to −12 eV, or −17 for Ge 4s and Ge 4p. A shell may have gaps between its marks, so its centre is a mean and needn't be a level. Weight in a distant band can pull a mark far out, and the centre too.", "Densities of states are of both spins, and are converged to about 5%, except beside narrow peaks and in dips. Those at the Fermi level are averaged over about 0.1 eV, so beside a steep edge they take in its tail.", "The rest of the states lies in shells that aren't named, such as most elements' outer s, or in no orbital, as between the atoms. Most metals' empty p shells aren't projected on, so their neighbours' counts and shares take in part of that weight."], "caution": "The crystal's structure or ground state is in some doubt; see the notes after the results.", "structure": {"cell": {"a": 3.149, "b": 10.092, "c": 6.82}, "sites": [["Mg", "4c", 0, 0.0292, 0.25], ["Ni", "8f", 0, 0.3618, 0.0445], ["Ge", "4c", 0, 0.758, 0.25]], "relaxed_in": "r²SCAN", "starting_structure": "a calculated one from the Alexandria database"}, "values": {"filled_shells": {"Ni 3d": {"electrons_per_atom": 9.0, "centre_eV": -1.98, "lower_mark_eV": -3.4, "upper_mark_eV": -1.0}, "Ge 4s": {"electrons_per_atom": 1.6, "centre_eV": -9.48, "lower_mark_eV": -11.5, "upper_mark_eV": -3.4}, "Ge 4p": {"electrons_per_atom": 3.3, "centre_eV": -4.23, "lower_mark_eV": -6.6, "upper_mark_eV": -1.3}}, "states_at_the_fermi_level_per_eV_per_atom": 0.32, "mean_states_per_eV_per_atom_in_ranges_from_the_fermi_level": {"−1.5 to 0 eV": 1.02, "−0.3 to 0 eV": 0.29, "0 to 0.3 eV": 0.37, "0 to 1.5 eV": 0.34}, "shares_at_the_fermi_level_percent": {"Ni 3d": 54, "Ge 4p": 23, "Ge 4s": 3, "the rest": 20}, "states_at_the_fermi_level_per_eV_per_atom_of_its_element": {"Ni 3d": 0.34, "Ge 4s": 0.042, "Ge 4p": 0.3}}, "ground_state": {"method": "r²SCAN", "program": "our DFT code", "energy_above_hull_meV_per_atom": 106, "magnetic_order": "none"}, "notes_on_the_results": {"notes": ["Within 1.5 eV of the Fermi level the density of states, per eV and atom and averaged over about 0.1 eV, is highest (2.00) at the lower end of that range. Within 1.5 eV of the Fermi level it is lowest (0.26) at +0.80 eV.", "The remaining notes are on the crystal's structure and ground state.", "Another structure of this formula, one built by analogy with a form of SrNi₂Ge, in space group P6_3/mmc, lies 48 meV per atom below the crystal."]}, "run_times": {"this_property": ["Our DFT code, r²SCAN single point with density of states (8 atoms, 720 k-points, 4,840-point k-mesh for the density of states): 66 s on 16 vCPUs (Intel Xeon)."]}}